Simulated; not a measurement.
{"formula": "GdSb2", "space_group": "Cmce", "property": "orbital make-up of the electronic states", "method": {"name": "r²SCAN+rVV10, with Löwdin's projections of the states", "program": "our DFT code", "known_error": "In our tests on 61 crystals, our DFT code and VASP agreed within 0.05 eV on a centre and 1 point on a share nine times in ten, but another choice of orbitals often changes a share by 10 to 60% of itself, and typically moves a centre by 0.1 eV, or by 0.3 for an early metal's d and 0.7 for a metal's p."}, "notes": ["Our DFT code projects the states on free atoms' orbitals, made orthogonal by Löwdin's method, and our own script averages over energy, so counts and shares are approximate.", "A shell's centre is the mean energy of the middle 80% of its filled states, over all its element's atoms, and its marks are the means around their 10% and 90% points. Its count includes its share of the bonds, so a formally empty shell has one too.", "r²SCAN puts Gd's filled 4f states about 3 eV too high, and its empty ones too low.", "Energies are from the Fermi level, and states are counted down to −12 eV, or −17 for Gd 5d, Sb 5s and Sb 5p. A shell may have gaps between its marks, so its centre is a mean and needn't be a level. Weight in a distant band can pull a mark far out, and the centre too.", "Densities of states are of both spins, and are converged to about 5%, except beside narrow peaks and in dips. Those at the Fermi level are averaged over about 0.1 eV, so beside a steep edge they take in its tail.", "The rest of the states lies in shells that aren't named, such as most elements' outer s, or in no orbital, as between the atoms. Most metals' empty p shells aren't projected on, so their neighbours' counts and shares take in part of that weight.", "The d shell of Gd is wide enough to take in part of the neighbours' states, so its weight in the filled states and at the Fermi level can be too high.", "These states are calculated without spin–orbit coupling, which would split Gd 4f and Sb 5p."], "caution": "The crystal's structure or ground state is in some doubt; see the notes after the results.", "structure": {"cell": {"a": 6.162, "b": 6.027, "c": 18.042}, "sites": [["Gd", "8f", 0, 0.1435, 0.1104], ["Sb", "8e", 0.25, 0.3763, 0.25], ["Sb", "8f", 0, 0.1383, 0.4367]], "relaxed_in": "r²SCAN+rVV10", "starting_structure": "a calculated one from the Open Quantum Materials Database"}, "values": {"filled_shells": {"Gd 5d": {"electrons_per_atom": 2.2, "centre_eV": -2.46, "lower_mark_eV": null, "upper_mark_eV": -0.6}, "Gd 4f": {"electrons_per_atom": 7.1, "centre_eV": -5.35, "lower_mark_eV": -5.4, "upper_mark_eV": -5.3}, "Sb 5s": {"electrons_per_atom": 1.6, "centre_eV": -9.13, "lower_mark_eV": -11.1, "upper_mark_eV": -5.3}, "Sb 5p": {"electrons_per_atom": 3.4, "centre_eV": -2.52, "lower_mark_eV": -6.0, "upper_mark_eV": -0.7}}, "states_at_the_fermi_level_per_eV_per_atom": 0.25, "mean_states_per_eV_per_atom_in_ranges_from_the_fermi_level": {"−1.5 to 0 eV": 0.67, "−0.3 to 0 eV": 0.3, "0 to 0.3 eV": 0.23, "0 to 1.5 eV": 0.36}, "shares_at_the_fermi_level_percent": {"Sb 5p": 68, "Gd 5d": 19, "Sb 5s": 6, "Gd 4f": 4, "the rest": 3}, "states_at_the_fermi_level_per_eV_per_atom_of_its_element": {"Gd 5d": 0.14, "Gd 4f": 0.033, "Sb 5s": 0.022, "Sb 5p": 0.25}}, "ground_state": {"method": "r²SCAN+rVV10", "program": "our DFT code", "energy_above_hull_meV_per_atom": 14, "magnetic_order": "antiferromagnetic"}, "notes_on_the_results": {"notes": ["Part of Gd 5d lies far down, among the s bands, which pull its lower mark down to −8.4 eV, so that isn't given as a value.", "Within 1.5 eV of the Fermi level the density of states, per eV and atom and averaged over about 0.1 eV, is highest (1.09) at the upper end of that range. Within 1.5 eV of the Fermi level it is lowest (0.19) at +0.40 eV.", "The remaining notes are on the crystal's structure and ground state.", "r²SCAN+rVV10 can choose the wrong magnetic order in a metal."]}, "run_times": {"this_property": ["Our DFT code, r²SCAN+rVV10 single point with density of states (24 atoms, 96 k-points, 480-point k-mesh for the density of states, spin-polarised): 11 min on 16 vCPUs (AMD EPYC)."]}}